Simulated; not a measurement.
{"formula": "Ca2HfO4", "space_group": "Pbam", "property": "point defect", "of": {"defect": "interstitial H"}, "method": {"name": "DD-RSH-CAM supercell at one k-point, with the atoms held where r²SCAN left them after a search in PBEsol, and corrected for its size", "program": "VASP 6.6.1, with our DFT code for the band gap and the permittivities, and pydefect 0.10.1 for the correction", "known_error": "Hydrogen's levels were 0.13 eV from measured ones on average in eight semiconductors, though in wide gaps it came out deep where a shallow state is also seen."}, "notes": ["Charges from +1 to −1 were calculated, in a supercell of 84 atoms whose images lie 11.3 Å apart. There, at one mean-value k-point, away from Γ, VASP relaxed twelve defect structures with PBEsol, and then, with r²SCAN, the best at each charge that the defect held. A relaxation stops, often at its first step in the second functional, once it is predicted to gain under 4 meV more in the first or 8 meV in the second, and that gain is counted. One that runs out of steps may have up to 50 meV left. The size correction (after Kumagai and Oba) uses a static permittivity of 12 to 23 by axis.", "VASP then ran DD-RSH-CAM on four of the defect's structures and on the perfect cell, with the atoms held. Those are the states that were stable in r²SCAN or might become so, and the hybrid hasn't tested any other charge. The valence-band top is the perfect cell's highest level, moved by r²SCAN's step from its k-point to the true top, and the gap of 7.0 eV is DD-RSH-CAM's by our DFT code. These values leave out spin–orbit coupling, which hardly changes the ground state's gap. DD-RSH-CAM's share of exact exchange falls from 100% at short range to 27% at long range, which is the inverse of the crystal's electronic permittivity, and is half way between at 0.3 Å. Where a band edge is made of d levels whose shell isn't full, DD-RSH-CAM's gap can be far too wide: by 1 to 3 eV in the monoxides from MnO to NiO (Liu et al., 2020, J. Phys.: Condens. Matter 32, 015502). In our tests it is 0.7 eV too wide in TiO₂, whose shell is empty, and in LiCoO₂, whose cobalt has no moment, it is 6.5 eV where HSE06 gives 4.2.", "Only its likeliest places were calculated, so a lower one may have been missed. Only the nearest neighbours are listed, so longer bonds may be left out.", "The remaining notes are on the crystal's structure and ground state.", "The gap in r²SCAN is typically 20 to 30% too narrow, by our tests."], "caution": "The crystal's structure or ground state is in some doubt; see the notes after the results.", "values": {"host_band_gap_eV": 6.99, "stable_charges": [1, -1], "transition_levels": [{"charges": "+1/-1", "above_valence_band_eV": 4.64, "below_conduction_band_eV": 2.35}]}, "structure": {"cell": {"a": 5.709, "b": 9.847, "c": 3.263}, "sites": [["Ca", "4g", 0.0668, 0.3195, 0], ["Hf", "2b", 0, 0, 0.5], ["O", "4g", 0.2278, 0.0444, 0], ["O", "4h", 0.1378, 0.8065, 0.5]], "relaxed_in": "r²SCAN", "starting_structure": "a calculated one from the Materials Project"}, "ground_state": {"method": "r²SCAN", "program": "our DFT code", "energy_above_hull_meV_per_atom": 3, "magnetic_order": "none"}, "notes_on_the_results": {"notes": ["As the Fermi level rises through the gap, the defect's charge goes from +1 to −1. (+1/−1) lies 4.64 eV above the valence-band top and 2.35 eV below the conduction-band bottom. It takes more than one electron at once (negative U), and there the charge 0 lies 1.45 eV higher.", "Counting from the valence-band top, the study from r²SCAN's energies, in HSE06's gap of 5.5 eV, has (+1/−1) at 3.46 eV. That puts (+1/−1) 2.00 eV below HSE06's conduction-band bottom.", "At a charge of +1, it has 1 O at 0.97 Å. At a charge of −1, it has 1 Hf at 2.23 Å, 5 O at 2.29 to 2.65 Å and 4 Ca at 2.34 to 2.43 Å.", "The remaining notes are on the crystal's structure and ground state.", "Learned potentials relaxed some other structures of this formula and put them higher, and DFT didn't calculate them, so one may still be lower."]}, "run_times": {"this_property": ["Our DFT code, r²SCAN DFPT permittivity and Born charges with their ground state (14 atoms, 60 k-points, further k-points of its own for the field's response): 16 s on 16 vCPUs (AMD EPYC).", "Our DFT code, RPA@r²SCAN dielectric matrix at one q-point with its ground state (14 atoms, 4 k-points, 765 empty bands, 150 eV screening cutoff): 14 s on 16 vCPUs (Intel Xeon).", "Our DFT code, DD-RSH-CAM single point (14 atoms, 30 k-points): 35 s on 16 vCPUs (AMD EPYC).", "Our DFT code, DD-RSH-CAM's screened stand-in single point with band energies (14 atoms, 30 k-points, bands at 2 k-points): 51 s on 16 vCPUs (AMD EPYC).", "Our DFT code, r²SCAN single point (14 atoms, 60 k-points): 6 s on 4 vCPUs (AMD EPYC).", "Our DFT code, HSE06 single point with band energies (14 atoms, 30 k-points, bands at 2 k-points): 39 s on 16 vCPUs (AMD EPYC).", "Our DFT code, r²SCAN single point with band energies (14 atoms, 135 k-points, bands at 4 k-points): 11 s on 4 vCPUs (AMD EPYC).", "Our DFT code, r²SCAN DFPT Γ-point phonons, permittivity and Born charges with their ground state (14 atoms, 60 k-points, further k-points of its own for the field's response): 1.9 min on 4 vCPUs (Intel Xeon 6975P-C).", "pydefect, finite-size charge corrections, 17 runs: 2 to 4 s each on 4 vCPUs, summing to 41 s.", "Its runs, timed or not, include those on the perfect crystal, and the semilocal search for the defect's structures."]}}